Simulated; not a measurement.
{"formula": "K5ThF9", "space_group": "Cmc2_1", "property": "Raman spectrum", "method": {"name": "harmonic modes at Γ, from force constants, Born charges and Raman tensors by perturbation theory in r²SCAN, with Placzek's formula for a powder's areas at 532 nm and 300 K, off resonance", "program": "The DFT code, with our own scripts for the modes, their symmetries and their areas", "known_error": "In our tests on 40 insulators, half of 110 measured Raman lines were met within 1.4%, and nine in ten within 7%; the line of largest area was the one that is measured strongest in 8 of 10 crystals (whose spectra we took from memory), and no efficiency was set against a measured one."}, "notes": ["Strongest means of largest area. Widths aren't calculated, and a narrow line may stand taller.", "Only a few kinds of bond are examined in naming a mode's motion, so it may also stretch others.", "Polar modes are given at their transverse frequencies, with only the Raman area that is scattered within about 15 cm⁻¹ of those. Their longitudinal and oblique waves scatter at other frequencies, and are left out of the lines, the total and the shares.", "The vibrations are calculated without spin–orbit coupling, which can shift them with such heavy atoms.", "Stability away from Γ wasn't calculated.", "The remaining notes are on the crystal's structure and ground state.", "The gap of a halide in r²SCAN is typically 25 to 35% too narrow, by our tests."], "values": {"lines_allowed_by_symmetry": 87, "strongest_line_cm-1": 462, "strongest_line_percent_of_area": 33, "strongest_line_efficiency_1e-9_per_cm_per_sr": 9.4, "total_efficiency_1e-9_per_cm_per_sr": 28, "lines": [{"frequency_cm-1": 43, "symmetry": "B1", "area_percent_of_strongest": null, "kinetic_energy_and_motion": "F 82%, K 17%"}, {"frequency_cm-1": 43, "symmetry": "A1", "area_percent_of_strongest": null, "kinetic_energy_and_motion": "Th 48%, F 34%, K 18%; shifts ThF₈ groups"}, {"frequency_cm-1": 48, "symmetry": "A2", "area_percent_of_strongest": null, "kinetic_energy_and_motion": "F 71%, K 23%; bends ThF₈ groups"}, {"frequency_cm-1": 54, "symmetry": "A2", "area_percent_of_strongest": 5, "kinetic_energy_and_motion": "F 54%, Th 30%, K 16%"}, {"frequency_cm-1": 64, "symmetry": "B2", "area_percent_of_strongest": 1, "kinetic_energy_and_motion": "Th 42%, F 36%, K 22%; shifts ThF₈ groups"}, {"frequency_cm-1": 64, "symmetry": "A2", "area_percent_of_strongest": "<1", "kinetic_energy_and_motion": "F 45%, Th 28%, K 27%"}, {"frequency_cm-1": 65, "symmetry": "A1", "area_percent_of_strongest": 3, "kinetic_energy_and_motion": "K 53%, F 36%"}, {"frequency_cm-1": 66, "symmetry": "A2", "area_percent_of_strongest": 4, "kinetic_energy_and_motion": "K 72%, F 27%"}, {"frequency_cm-1": 77, "symmetry": "A1", "area_percent_of_strongest": 5, "kinetic_energy_and_motion": "F 65%, K 31%"}, {"frequency_cm-1": 78, "symmetry": "B2", "area_percent_of_strongest": "<1", "kinetic_energy_and_motion": "K 78%"}, {"frequency_cm-1": 81, "symmetry": "B1", "area_percent_of_strongest": 2, "kinetic_energy_and_motion": "F 47%, K 46%"}, {"frequency_cm-1": 84, "symmetry": "B1", "area_percent_of_strongest": "<1", "kinetic_energy_and_motion": "K 71%, F 22%"}, {"frequency_cm-1": 87, "symmetry": "B2", "area_percent_of_strongest": 8, "kinetic_energy_and_motion": "F 51%, K 44%"}, {"frequency_cm-1": 94, "symmetry": "B2", "area_percent_of_strongest": 1, "kinetic_energy_and_motion": "K 71%"}, {"frequency_cm-1": 96, "symmetry": "A1", "area_percent_of_strongest": "<1", "kinetic_energy_and_motion": "K 60%, F 27%"}, {"frequency_cm-1": 99, "symmetry": "A1", "area_percent_of_strongest": 2, "kinetic_energy_and_motion": "K 65%, F 28%"}, {"frequency_cm-1": 99, "symmetry": "A2", "area_percent_of_strongest": "<1", "kinetic_energy_and_motion": "K 94%"}, {"frequency_cm-1": 100, "symmetry": "B1", "area_percent_of_strongest": "<1", "kinetic_energy_and_motion": "K 61%, F 29%"}, {"frequency_cm-1": 102, "symmetry": "B2", "area_percent_of_strongest": 3, "kinetic_energy_and_motion": "F 48%, K 36%, Th 16%"}, {"frequency_cm-1": 106, "symmetry": "A2", "area_percent_of_strongest": "<1", "kinetic_energy_and_motion": "K 69%, F 30%"}, {"frequency_cm-1": 108, "symmetry": "A1", "area_percent_of_strongest": 3, "kinetic_energy_and_motion": "K 86%"}, {"frequency_cm-1": 109, "symmetry": "B1", "area_percent_of_strongest": "<1", "kinetic_energy_and_motion": "K 66%, F 34%"}, {"frequency_cm-1": 124, "symmetry": "A2", "area_percent_of_strongest": 3, "kinetic_energy_and_motion": "K 75%, F 24%"}, {"frequency_cm-1": 124, "symmetry": "B1", "area_percent_of_strongest": "<1", "kinetic_energy_and_motion": "K 77%, F 21%"}, {"frequency_cm-1": 125, "symmetry": "A1", "area_percent_of_strongest": "<1", "kinetic_energy_and_motion": "F 53%, K 38%"}, {"frequency_cm-1": 126, "symmetry": "B2", "area_percent_of_strongest": "<1", "kinetic_energy_and_motion": "K 73%, F 22%"}, {"frequency_cm-1": 127, "symmetry": "B2", "area_percent_of_strongest": 2, "kinetic_energy_and_motion": "K 53%, F 41%"}, {"frequency_cm-1": 131, "symmetry": "B1", "area_percent_of_strongest": 3, "kinetic_energy_and_motion": "K 73%, F 27%"}, {"frequency_cm-1": 133, "symmetry": "A1", "area_percent_of_strongest": "<1", "kinetic_energy_and_motion": "K 64%, F 35%"}, {"frequency_cm-1": 141, "symmetry": "B2", "area_percent_of_strongest": "<1", "kinetic_energy_and_motion": "F 63%, K 34%"}, {"frequency_cm-1": 142, "symmetry": "A1", "area_percent_of_strongest": "<1", "kinetic_energy_and_motion": "K 58%, F 41%"}, {"frequency_cm-1": 142, "symmetry": "A2", "area_percent_of_strongest": "<1", "kinetic_energy_and_motion": "K 59%, F 40%"}, {"frequency_cm-1": 145, "symmetry": "A2", "area_percent_of_strongest": "<1", "kinetic_energy_and_motion": "K 64%, F 35%"}, {"frequency_cm-1": 152, "symmetry": "B1", "area_percent_of_strongest": 8, "kinetic_energy_and_motion": "K 70%, F 30%"}, {"frequency_cm-1": 154, "symmetry": "B2", "area_percent_of_strongest": 1, "kinetic_energy_and_motion": "K 61%, F 37%"}, {"frequency_cm-1": 157, "symmetry": "A1", "area_percent_of_strongest": 2, "kinetic_energy_and_motion": "K 82%"}, {"frequency_cm-1": 160, "symmetry": "B2", "area_percent_of_strongest": 4, "kinetic_energy_and_motion": "K 61%, F 35%"}, {"frequency_cm-1": 162, "symmetry": "A2", "area_percent_of_strongest": 3, "kinetic_energy_and_motion": "F 66%, K 34%; bends ThF₈ groups"}, {"frequency_cm-1": 164, "symmetry": "B1", "area_percent_of_strongest": 5, "kinetic_energy_and_motion": "F 72%, K 28%; bends ThF₈ groups"}, {"frequency_cm-1": 170, "symmetry": "B1", "area_percent_of_strongest": "<1", "kinetic_energy_and_motion": "F 61%, K 34%"}, {"frequency_cm-1": 171, "symmetry": "B2", "area_percent_of_strongest": 1, "kinetic_energy_and_motion": "K 71%, F 27%"}, {"frequency_cm-1": 172, "symmetry": "A2", "area_percent_of_strongest": "<1", "kinetic_energy_and_motion": "F 51%, K 47%"}, {"frequency_cm-1": 175, "symmetry": "B2", "area_percent_of_strongest": "<1", "kinetic_energy_and_motion": "K 56%, F 43%"}, {"frequency_cm-1": 176, "symmetry": "A1", "area_percent_of_strongest": "<1", "kinetic_energy_and_motion": "K 62%, F 38%"}, {"frequency_cm-1": 181, "symmetry": "A1", "area_percent_of_strongest": 1, "kinetic_energy_and_motion": "F 68%, K 17%; bends ThF₈ groups"}, {"frequency_cm-1": 184, "symmetry": "B1", "area_percent_of_strongest": 2, "kinetic_energy_and_motion": "F 76%, K 22%; bends ThF₈ groups"}, {"frequency_cm-1": 191, "symmetry": "A1", "area_percent_of_strongest": 3, "kinetic_energy_and_motion": "K 59%, F 41%"}, {"frequency_cm-1": 193, "symmetry": "B2", "area_percent_of_strongest": "<1", "kinetic_energy_and_motion": "F 49%, K 49%"}, {"frequency_cm-1": 196, "symmetry": "A2", "area_percent_of_strongest": 1, "kinetic_energy_and_motion": "F 88%; bends ThF₈ groups"}, {"frequency_cm-1": 202, "symmetry": "A1", "area_percent_of_strongest": "<1", "kinetic_energy_and_motion": "F 51%, K 36%; bends ThF₈ groups"}, {"frequency_cm-1": 205, "symmetry": "B2", "area_percent_of_strongest": 4, "kinetic_energy_and_motion": "F 78%; bends ThF₈ groups"}, {"frequency_cm-1": 207, "symmetry": "A2", "area_percent_of_strongest": "<1", "kinetic_energy_and_motion": "K 68%, F 25%"}, {"frequency_cm-1": 211, "symmetry": "B1", "area_percent_of_strongest": "<1", "kinetic_energy_and_motion": "K 53%, F 38%"}, {"frequency_cm-1": 215, "symmetry": "A2", "area_percent_of_strongest": "<1", "kinetic_energy_and_motion": "F 88%; bends ThF₈ groups"}, {"frequency_cm-1": 217, "symmetry": "A1", "area_percent_of_strongest": 1, "kinetic_energy_and_motion": "F 88%"}, {"frequency_cm-1": 217, "symmetry": "B2", "area_percent_of_strongest": 3, "kinetic_energy_and_motion": "F 81%, K 17%"}, {"frequency_cm-1": 220, "symmetry": "B1", "area_percent_of_strongest": 12, "kinetic_energy_and_motion": "F 82%, K 17%; bends ThF₈ groups"}, {"frequency_cm-1": 223, "symmetry": "B1", "area_percent_of_strongest": 5, "kinetic_energy_and_motion": "F 89%"}, {"frequency_cm-1": 230, "symmetry": "A1", "area_percent_of_strongest": 4, "kinetic_energy_and_motion": "F 83%; bends ThF₈ groups"}, {"frequency_cm-1": 232, "symmetry": "A2", "area_percent_of_strongest": "<1", "kinetic_energy_and_motion": "F 91%"}, {"frequency_cm-1": 237, "symmetry": "B2", "area_percent_of_strongest": 6, "kinetic_energy_and_motion": "F 89%; bends ThF₈ groups"}, {"frequency_cm-1": 239, "symmetry": "A1", "area_percent_of_strongest": 4, "kinetic_energy_and_motion": "F 90%; bends ThF₈ groups"}, {"frequency_cm-1": 240, "symmetry": "A2", "area_percent_of_strongest": 1, "kinetic_energy_and_motion": "F 79%, K 17%; bends ThF₈ groups"}, {"frequency_cm-1": 245, "symmetry": "B1", "area_percent_of_strongest": 4, "kinetic_energy_and_motion": "F 80%, K 19%; bends ThF₈ groups"}, {"frequency_cm-1": 258, "symmetry": "B2", "area_percent_of_strongest": 3, "kinetic_energy_and_motion": "F 99%"}, {"frequency_cm-1": 260, "symmetry": "A1", "area_percent_of_strongest": 5, "kinetic_energy_and_motion": "F 94%; stretches Th–F antisymmetrically"}, {"frequency_cm-1": 267, "symmetry": "B2", "area_percent_of_strongest": 5, "kinetic_energy_and_motion": "F 92%; bends ThF₈ groups"}, {"frequency_cm-1": 273, "symmetry": "A1", "area_percent_of_strongest": 4, "kinetic_energy_and_motion": "F 96%; stretches Th–F antisymmetrically"}, {"frequency_cm-1": 284, "symmetry": "B2", "area_percent_of_strongest": 1, "kinetic_energy_and_motion": "F 91%"}, {"frequency_cm-1": 284, "symmetry": "A1", "area_percent_of_strongest": 3, "kinetic_energy_and_motion": "F 98%; bends ThF₈ groups"}, {"frequency_cm-1": 287, "symmetry": "A2", "area_percent_of_strongest": 16, "kinetic_energy_and_motion": "F 96%; bends ThF₈ groups"}, {"frequency_cm-1": 289, "symmetry": "B2", "area_percent_of_strongest": "<1", "kinetic_energy_and_motion": "F 92%"}, {"frequency_cm-1": 290, "symmetry": "B1", "area_percent_of_strongest": "<1", "kinetic_energy_and_motion": "F 97%; bends ThF₈ groups"}, {"frequency_cm-1": 302, "symmetry": "A1", "area_percent_of_strongest": 13, "kinetic_energy_and_motion": "F 97%; bends ThF₈ groups"}, {"frequency_cm-1": 303, "symmetry": "B2", "area_percent_of_strongest": 6, "kinetic_energy_and_motion": "F 99%; bends ThF₈ groups"}, {"frequency_cm-1": 326, "symmetry": "A1", "area_percent_of_strongest": 1, "kinetic_energy_and_motion": "F 94%; stretches Th–F antisymmetrically"}, {"frequency_cm-1": 326, "symmetry": "A2", "area_percent_of_strongest": 2, "kinetic_energy_and_motion": "F 98%; stretches Th–F antisymmetrically"}, {"frequency_cm-1": 326, "symmetry": "B1", "area_percent_of_strongest": "<1", "kinetic_energy_and_motion": "F 99%; stretches Th–F antisymmetrically"}, {"frequency_cm-1": 327, "symmetry": "B2", "area_percent_of_strongest": "<1", "kinetic_energy_and_motion": "F 94%; stretches Th–F antisymmetrically"}, {"frequency_cm-1": 339, "symmetry": "B1", "area_percent_of_strongest": "<1", "kinetic_energy_and_motion": "F 86%; stretches Th–F antisymmetrically"}, {"frequency_cm-1": 339, "symmetry": "A2", "area_percent_of_strongest": "<1", "kinetic_energy_and_motion": "F 86%; stretches Th–F antisymmetrically"}, {"frequency_cm-1": 341, "symmetry": "A1", "area_percent_of_strongest": "<1", "kinetic_energy_and_motion": "F 94%; stretches Th–F antisymmetrically"}, {"frequency_cm-1": 354, "symmetry": "A1", "area_percent_of_strongest": "<1", "kinetic_energy_and_motion": "F 92%; stretches Th–F antisymmetrically"}, {"frequency_cm-1": 366, "symmetry": "B2", "area_percent_of_strongest": "<1", "kinetic_energy_and_motion": "F 97%; stretches Th–F antisymmetrically"}, {"frequency_cm-1": 385, "symmetry": "B2", "area_percent_of_strongest": "<1", "kinetic_energy_and_motion": "F 84%; stretches Th–F antisymmetrically"}, {"frequency_cm-1": 462, "symmetry": "A1", "area_percent_of_strongest": 100, "kinetic_energy_and_motion": "F 100%; stretches Th–F symmetrically"}, {"frequency_cm-1": 464, "symmetry": "B2", "area_percent_of_strongest": 8, "kinetic_energy_and_motion": "F 99%; stretches Th–F symmetrically"}], "optical_modes_by_where_symmetry_allows_them": {"Raman": "19A2", "Raman and infrared": "25A1 + 18B1 + 25B2"}, "mean_electronic_permittivity": 2.06}, "structure": {"cell": {"a": 7.865, "b": 12.745, "c": 10.553}, "sites": [["K", "4a", 0, 0.0779, 0], ["K", "8b", 0.2406, 0.1398, 0.3432], ["K", "8b", 0.2487, 0.3979, 0.1895], ["Th", "4a", 0, 0.338, 0.5421], ["F", "4a", 0, 0.0204, 0.2503], ["F", "4a", 0, 0.1495, 0.5143], ["F", "4a", 0, 0.2503, 0.7439], ["F", "4a", 0, 0.3021, 0.3279], ["F", "4a", 0, 0.4576, 0.7064], ["F", "8b", 0.1833, 0.4713, 0.4739], ["F", "8b", 0.2246, 0.2222, 0.0609]], "relaxed_in": "r²SCAN", "starting_structure": "a measured one from the Crystallography Open Database"}, "ground_state": {"method": "r²SCAN", "program": "dft", "energy_above_hull_meV_per_atom": 3, "magnetic_order": "none"}, "notes_on_the_results": {"notes": ["Its lines under 50 cm⁻¹ aren't counted among the strongest, in the shares or in the efficiencies. They lie close to the laser's own line, and their areas go nearly as the inverse square of an unsure frequency. As calculated, and in percent of the strongest line above 50 cm⁻¹, those areas are 20 at 43, 1 at 43 and 6 at 48 cm⁻¹.", "In the vibration at 462 cm⁻¹, with the largest move of an atom taken as 0.1 Å, the first-order changes of length include +0.06 to +0.10 Å for Th–F (2.31 to 2.42 Å long, and changing most at 2.31) and −0.08 to 0.00 Å for K–F (2.58 to 2.92 Å long, and changing most at 2.62).", "For the three strongest lines above 50 cm⁻¹, the sites with at least 15% of the kinetic energy are: F7 (32%), F6 (26%) and F4 (15%) in the A1 line at 462 cm⁻¹; F7 (50%) and F2 (31%) in the A2 line at 287 cm⁻¹; F7 (33%), F6 (25%) and F2 (24%) in the A1 line at 302 cm⁻¹. An element's sites are numbered in the structure's order."]}, "run_times": {"this_property": ["r²SCAN DFPT Γ-point phonons, permittivity and Born charges with their ground state (30 atoms, 3×3×3 k-mesh, further k-points of its own for the field's response): 7 s on one H100 GPU.", "r²SCAN DFPT Raman tensors and χ⁽²⁾ with their ground state (30 atoms, 18 k-points, further k-points of its own for the field's response): 28 s on 16 vCPUs (AMD EPYC).", "Together these used 7.5 vCPU-minutes and 7 s of an H100."]}}